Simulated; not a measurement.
{"formula": "Ga3Bi", "space_group": "P6_3/mmc", "property": "orbital make-up of the electronic states", "method": {"name": "r²SCAN, with Löwdin's projections of the states", "program": "our DFT code", "known_error": "In our tests on 61 crystals, our DFT code and VASP agreed within 0.05 eV on a centre and 1 point on a share nine times in ten, but another choice of orbitals often changes a share by 10 to 60% of itself, and typically moves a centre by 0.1 eV, or by 0.3 for an early metal's d and 0.7 for a metal's p."}, "notes": ["Our DFT code projects the states on free atoms' orbitals, made orthogonal by Löwdin's method, and our own script averages over energy, so counts and shares are approximate.", "A shell's centre is the mean energy of the middle 80% of its filled states, over all its element's atoms, and its marks are the means around their 10% and 90% points. Its count includes its share of the bonds, so a formally empty shell has one too.", "Energies are from the Fermi level, and states are counted down to −17 eV. A shell may have gaps between its marks, so its centre is a mean and needn't be a level. Weight in a distant band can pull a mark far out, and the centre too.", "Densities of states are of both spins, and are converged to about 5%, except beside narrow peaks and in dips. Those at the Fermi level are averaged over about 0.1 eV, so beside a steep edge they take in its tail.", "The rest of the states lies in shells that aren't named, such as most elements' outer s, or in no orbital, as between the atoms.", "These states are calculated without spin–orbit coupling, which would split Bi 6p."], "caution": "The crystal's structure or ground state is in some doubt; see the notes after the results.", "values": {"filled_shells": {"Ga 4s": {"electrons_per_atom": 1.3, "centre_eV": -5.44, "lower_mark_eV": -9.5, "upper_mark_eV": -1.3}, "Ga 4p": {"electrons_per_atom": 1.8, "centre_eV": null, "lower_mark_eV": null, "upper_mark_eV": -0.7}, "Bi 6s": {"electrons_per_atom": 1.7, "centre_eV": -10.58, "lower_mark_eV": -12.2, "upper_mark_eV": -4.5}, "Bi 6p": {"electrons_per_atom": 2.9, "centre_eV": -2.79, "lower_mark_eV": -7.0, "upper_mark_eV": -0.5}}, "states_at_the_fermi_level_per_eV_per_atom": 0.4, "mean_states_per_eV_per_atom_in_ranges_from_the_fermi_level": {"−1.5 to 0 eV": 0.46, "−0.3 to 0 eV": 0.45, "0 to 0.3 eV": 0.38, "0 to 1.5 eV": 0.48}, "shares_at_the_fermi_level_percent": {"Ga 4p": 53, "Bi 6p": 26, "Ga 4s": 15, "Bi 6s": 3, "the rest": 2}, "states_at_the_fermi_level_per_eV_per_atom_of_its_element": {"Ga 4s": 0.083, "Ga 4p": 0.29, "Bi 6s": 0.042, "Bi 6p": 0.42}}, "structure": {"cell": {"a": 7.252, "c": 4.007}, "sites": [["Ga", "6h", 0.85, 0.7, 0.25], ["Bi", "2c", "1/3", "2/3", 0.25]], "relaxed_in": "r²SCAN", "starting_structure": "a calculated one from the Alexandria database"}, "ground_state": {"method": "r²SCAN", "program": "our DFT code", "energy_above_hull_meV_per_atom": 207, "magnetic_order": "none"}, "notes_on_the_results": {"notes": ["Part of Ga 4p lies far down, among the s bands, which pull its lower mark down to −10.2 eV, and can pull its centre too, which comes out at −4.03 eV, so neither is given as a value.", "Within 1.5 eV of the Fermi level the density of states, per eV and atom and averaged over about 0.1 eV, is highest (0.57) at +1.45 eV. Within 1.5 eV of the Fermi level it is lowest (0.35) at −0.50 eV.", "The remaining notes are on the crystal's structure and ground state.", "The crystal's relaxation moved far from the starting structure."]}, "run_times": {"this_property": ["Our DFT code, r²SCAN single point with density of states (8 atoms, 324 k-points, 1,936-point k-mesh for the density of states): 63 s on 4 vCPUs (Intel Xeon)."]}}